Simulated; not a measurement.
{"formula": "Rb2Sc2HfS6", "space_group": "C2/m", "property": "effective masses", "method": {"name": "r²SCAN+rVV10 without spin–orbit coupling or phonons, as the bare bands' conductivity masses, averaged over each edge's carriers at 300 K", "program": "The DFT code and BoltzTraP2 26.3.1", "known_error": "In our tests against HSE06 with spin–orbit coupling, r²SCAN's mean masses were 8% off for the electrons of 12 semiconductors and 13% off for the holes of nine, which were mostly too light."}, "notes": ["A carrier's mass is the harmonic mean over directions.", "The distance to the next band is the least at one k-point, among the states within 0.1 eV of the edge.", "Coordinates of k are in the reciprocal axes of the conventional cell.", "The remaining notes are on the crystal's structure and ground state.", "The gap in r²SCAN+rVV10 is typically 20 to 30% too narrow, by our tests."], "structure": {"cell": {"a": 6.467, "b": 11.2, "c": 8.055, "beta": 105.79}, "sites": [["Rb", "4g", 0, 0.168, 0], ["Sc", "4h", 0, 0.3332, 0.5], ["Hf", "2c", 0, 0, 0.5], ["S", "4i", 0.2677, 0, 0.3177], ["S", "8j", 0.2268, 0.1637, 0.6827]], "relaxed_in": "r²SCAN+rVV10", "starting_structure": "a calculated one from the Alexandria database"}, "values": {"electron_mass_mₑ": 0.78, "electron_masses_by_direction_mₑ": {"along b": 0.55, "at 3° from a": 0.68, "at 3° from the normal to the ab plane": 1.7}, "electron_density_of_states_mass_mₑ": 1.7, "effective_density_of_conduction_states_at_300_K_per_cm3": 5.4e+19, "conduction_bottom_at": "zone-boundary point k = (0, 1, 0)", "distance_to_the_next_conduction_band_eV": 0.29, "hole_mass_mₑ": 0.7, "hole_masses_by_direction_mₑ": {"along a": 0.46, "along b": 0.48, "normal to the ab plane": 27}, "hole_density_of_states_mass_mₑ": 2.0, "effective_density_of_valence_states_at_300_K_per_cm3": 6.9e+19, "valence_top_at": "Γ", "distance_to_the_next_valence_band_eV": 0.0}, "ground_state": {"method": "r²SCAN+rVV10", "program": "dft", "energy_above_hull_meV_per_atom": 0, "magnetic_order": "none"}, "notes_on_the_results": {"notes": ["Two bands meet at the valence top, to within 5 meV."]}, "run_times": {"this_property": ["r²SCAN+rVV10 single point with band energies, 6 runs (11 atoms, 36 k-points): from 7 s (bands at 257 k-points) to 14 s (bands at 301 k-points) on 16 vCPUs, summing to 56 s.", "BoltzTraP2, band interpolation and Boltzmann transport (11 atoms, 5 bands, 766 irreducible k-points): 26 s on 4 vCPUs (AMD EPYC).", "Together these used 17 vCPU-minutes."]}}